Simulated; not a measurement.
{"formula": "Rb4OTe", "space_group": "Cmcm", "property": "refractive index and optical absorption", "method": {"name": "r²SCAN+rVV10 by independent particles, moved to HSE06's gap, without excitons, local fields, phonons or spin–orbit coupling", "program": "dft", "known_error": "In our tests on 54 crystals with direct gaps over 1.2 eV, it missed the refractive index measured below the gap by 3% on average, while Abbe numbers were about a quarter too high, and absorption near the edge was often only half the measured."}, "notes": ["If p, d or f levels of Te form a band edge, spin–orbit coupling mixes them, which can brighten a weak or forbidden transition, though not one that parity forbids, and can shrink the spread between polarisations.", "The onsets share the error of HSE06's gap. In our tests on 150 semiconductors to which it gave 1 to 4 eV, HSE06 missed the measured gap by 0.3 eV on average, and was up to about 1 eV too narrow in ionic ones.", "The remaining notes are on the crystal's structure and ground state.", "The gap in r²SCAN+rVV10 is typically 20 to 30% too narrow, by our tests."], "structure": {"cell": {"a": 5.694, "b": 18.806, "c": 7.825}, "sites": [["Rb", "4a", 0, 0, 0], ["Rb", "4c", 0, 0.4202, 0.25], ["Rb", "8f", 0, 0.1915, 0.501], ["O", "4c", 0, 0.8952, 0.25], ["Te", "4c", 0, 0.6225, 0.25]], "relaxed_in": "r²SCAN+rVV10", "starting_structure": "a calculated one from the Alexandria database"}, "values": {"refractive_index_at_long_wavelengths": 1.9, "electronic_permittivity": 3.61, "refractive_index_at_589_nm": 2.03, "refractive_index_at_589_nm_by_polarisation": {"along a": 1.96, "along b": 2.06, "along c": 2.06}, "birefringence_at_long_wavelengths": 0.064, "birefringence_at_589_nm": 0.108, "abbe_number": null, "onset_of_direct_absorption_at_1_per_μm_eV": 2.36, "onset_above_band_gap_eV": 0.18, "onset_of_direct_absorption_at_10_per_μm_eV": 3.37, "direct_absorption_at_589_nm_per_μm": 0, "efficiency_of_an_ideal_solar_cell_0.5_μm_thick_by_direct_absorption_percent": 13.1}, "ground_state": {"method": "r²SCAN+rVV10", "program": "dft", "energy_above_hull_meV_per_atom": 19, "magnetic_order": "none"}, "notes_on_the_results": {"notes": ["Every transition is moved up by 0.78 eV, which makes the least direct gap 2.22 eV, as in HSE06. The band gap in HSE06 is 2.18 eV, and without phonons nothing is absorbed between the two.", "The transition across r²SCAN+rVV10's least direct gap, at Γ, is weak: its Kane energy 2|p|²/m is 0.31 eV, as a mean over polarisations (0.00 along a, 0.00 along b and 0.94 along c). The first transition at that point whose mean Kane energy is 1 eV or more lies 1.05 eV higher.", "Some polarisation reaches 1 per μm at 2.27 eV, and at 2.63 eV all of them do, a spread of 0.36 eV. By axis, it is first reached at 2.63 eV along a, 2.36 eV along b and 2.27 eV along c.", "Up to 9 eV, the mean ε₂, smoothed by 0.1 eV, has peaks of 2.1 at 3.5 eV, 3.0 at 4.6 eV and 6.0 at 5.7 eV.", "The mean index rises by 0.1012 from 656 to 486 nm, for an Abbe number of 10.2, which doesn't count, since the crystal absorbs at or near those wavelengths.", "Sunlight (AM1.5G) offers 10.9 mA/cm² above the band gap of 2.18 eV, of which a film 500 nm thick on a mirror, with no reflection at its front, absorbs 7.6. With only the radiative loss of a perfect absorber with that gap, a film's efficiency would be 13.1%."]}, "run_times": {"this_property": ["HSE06 single point (12 atoms, 48 k-points): 20 s on 32 vCPUs (Intel Xeon).", "r²SCAN+rVV10 single point with independent-particle optics (12 atoms, 48 k-points, 130 bands, k·p interpolation between the k-points): 1.8 min on 4 vCPUs (Intel Xeon).", "r²SCAN+rVV10 single point with independent-particle optics (12 atoms, 48 k-points, 1 k-point for the optics, 21 empty bands): 63 s on 4 vCPUs (Intel Xeon).", "Together these used 22 vCPU-minutes."]}}